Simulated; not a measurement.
{"material": "NbGe₂ on AlN(0001)", "family": "contacts to nitride semiconductors", "design": {"semiconductor": "AlN", "face": "(0001)", "contact": "NbGe2"}, "name": "NbGe₂ on AlN(0001)", "semiconductor": "AlN", "semiconductor_face": "(0001)", "contact": "NbGe2", "contact_structure": "CrSi₂ type", "contact_space_group": "P6_222", "spin": "none, so any magnetic order is left out", "terminating_element": null, "segregated_element": null, "method": "Periodic cells of alternating semiconductor and contact, each with two interfaces and its own orientation of the contact, which takes the strain. The learned potential PET-MAD chose each cell's endings and arrangement. Our DFT code then relaxed all but the semiconductor's middle in r²SCAN (PAW, 480 eV). A barrier joins r²SCAN's Fermi level to the bulk's HSE06 band edges through the electrostatic potential in that middle, with spin–orbit coupling in the valence edge. It is the named face's, and the interface energy is the mean of that face's and the opposite one's. The interface energy is against the bulk semiconductor and the strained contact, whose strain energy is the learned potential's, at the chemical potentials given, which are in the middle of any range that is left free, and against the pure element for any added atoms. That with no reservoir has each cell at the potentials that favour it least, of those that the two crystals allow. A relaxation has settled once its forces are under 0.12 eV/Å and the next step promises under 0.03 eV, or once they are under 0.35 eV/Å and two steps have gained under 0.03 eV.", "check_against_measurements": {"summary": "This method failed its comparison with measurements on such contacts. Against published electron barriers of 13 contacts on GaN and AlN, it was 1.16 eV off (root mean square), though studies of n-type and p-type layers differ by more than that among themselves. Within one study, the difference between two contacts was 1.00 eV off, which is worse than the 0.42 eV of predicting none. AlGaN₂, BN, most compounds and interface energies are unchecked. That comparison came before the search was made to favour stoichiometric faces, and a rerun of most of its cases was still worse than predicting none. The calculated gaps of GaN and AlN are 3.15 and 5.61 eV, against a measured 3.43 (Liu et al., MRS Proceedings) and 6.02 (Physical Review B 82, 075208, 2010). So these values are this method's, and aren't known to be a real contact's.", "properties": {}}, "notes": ["on this polar face the barrier is rough, as the potential's slope in the semiconductor's middle is followed in a straight line to the face", "every interface is clean and at 0 K; the search lets the outer 3 to 4 Å of each crystal mix, which for a reactive metal can take up most or all of the contact, as that may be only 11 Å thick", "the search is short and can miss the lowest arrangement, and the barriers have no image lowering or band bending", "the k-mesh is shifted to leave out the zone's centre, so states at a band's very edge aren't sampled; a negative barrier means that the Fermi level lies in the band, and its size is rough", "VASP supplied the band edges' small steps from the k-mesh to the true extrema, and the spin–orbit shift", "in choosing the cells, any more or less N than a stoichiometric face has was priced at whichever end of the semiconductor's range of chemical potentials favours it least", "the search could add or remove outer atoms, so the element that meets the contact needn't be the one that usually ends this face"], "electron_barrier_eV": 2.54, "hole_barrier_eV": 3.07, "hse06_band_gap_eV": 5.61, "interface_energy_J_per_m2": 2.49, "interface_energy_with_no_reservoir_J_per_m2": 2.56, "values_are": "means over the cells", "cells_without_a_result": 0, "barrier_standard_error_eV": 0.19, "barrier_standard_error_is": "from the 0.27 eV by which such a contact's cells usually scatter", "chemical_potentials_against_the_elements_eV": {"Al": -1.63, "N": -1.63, "Nb": -0.49, "Ge": -0.25}, "cells": [{"contact_face": "(0001)", "contact_strains_percent": [-4.7, -4.7], "area_angstrom2": 58.5, "formula": "Al63Ge46N63Nb24", "electron_barrier_eV": 2.49, "hole_barrier_eV": 3.12, "interface_energy_J_per_m2": 2.51, "rough_electron_barrier_at_the_opposite_face_eV": 2.96, "k_mesh": [4, 4, 1], "largest_force_eV_per_angstrom": 0.039, "relaxation_settled": true, "thickest_mixed_layer_angstrom": 0.0, "contact_atoms": 70, "contact_atoms_over_3.6_angstrom_from_the_semiconductors": 54, "structure_from_the_learned_potential": {"lattice_angstrom": [[-1.553, 8.069, 0.0], [-6.212, -5.38, 0.0], [1.905, 3.46, 41.463]], "species": ["Ge", "Ge", "Ge", "Ge", "Ge", "Ge", "Nb", "Nb", "Nb", "Nb", "Nb", "Nb", "Ge", "Ge", "Ge", "Ge", "N", "N", "N", "N", "N", "N", "N", "Al", "Al", "Al", "Al", "Al", "Al", "Al", "N", "N", "N", "N", "N", "N", "N", "Al", "Al", "Al", "Al", "Al", "Al", "Al", "N", "N", "N", "N", "N", "N", "N", "Al", "Al", "Al", "Al", "Al", "Al", "Al", "N", "N", "N", "N", "N", "N", "N", "Al", "Al", "Al", "Al", "Al", "Al", "Al", "N", "N", "N", "N", "N", "N", "N", "Al", "Al", "Al", "Al", "Al", "Al", "Al", "N", "N", "N", "N", "N", "N", "N", "Al", "Al", "Al", "Al", "Al", "Al", "Al", "N", "N", "N", "N", "N", "N", "N", "Al", "Al", "Al", "Al", "Al", "Al", "Al", "N", "N", "N", "N", "N", "N", "N", "Al", "Al", "Al", "Al", "Al", "Al", "Al", "N", "N", "N", "N", "N", "N", "N", "Al", "Al", "Al", "Al", "Al", "Al", "Al", "Ge", "Ge", "Ge", "Ge", "Ge", "Ge", "Nb", "Nb", "Nb", "Nb", "Nb", "Nb", "Ge", "Ge", "Ge", "Ge", "Ge", "Ge", "Ge", "Ge", "Ge", "Ge", "Ge", "Ge", "Nb", "Nb", "Nb", "Ge", "Ge", "Ge", "Ge", "Ge", "Ge", "Nb", "Nb", "Nb", "Ge", "Ge", "Ge", "Nb", "Nb", "Nb", "Ge", "Ge", "Ge", "Ge", "Ge", "Ge", "Ge", "Ge", "Ge", "Nb", "Nb", "Nb"], "cartesian_positions_angstrom": [[-4.609, 3.456, -14.863], [-2.142, 2.474, -14.76], [-1.589, -0.187, -14.692], [-6.669, 1.6, -14.641], [-6.162, -1.101, -14.604], [-3.606, -1.954, -14.567], [-2.604, 5.213, -14.715], [-5.671, -3.765, -14.732], [-4.157, 0.692, -14.812], [-5.071, 2.528, -12.508], [-1.19, 3.013, -12.452], [-1.67, 7.838, -12.424], [-2.774, 0.636, -12.33], [-4.885, -3.227, -12.156], [-6.288, 0.107, -12.065], [-2.72, 5.305, -12.111], [-4.686, 2.678, -10.356], [-3.099, 0.029, -10.334], [-1.533, 2.728, -10.284], [-0.032, -0.024, -10.259], [-4.659, -2.721, -10.259], [-3.106, 5.36, -10.219], [-6.188, -0.003, -10.103], [-3.11, 1.827, -9.72], [-4.616, -0.901, -9.686], [-4.664, 4.436, -9.686], [-6.25, -3.609, -9.661], [-1.578, -0.885, -9.67], [-6.222, 1.816, -9.641], [-1.535, 4.463, -9.591], [-3.11, 1.798, -7.813], [-4.656, 4.474, -7.799], [-4.636, -0.91, -7.792], [-6.218, -3.589, -7.777], [-1.564, -0.9, -7.784], [-6.21, 1.806, -7.76], [-1.561, 4.482, -7.732], [-4.657, -2.697, -7.175], [-6.198, -0.001, -7.178], [-3.106, 0.007, -7.175], [-0.006, -0.003, -7.165], [-4.654, 2.689, -7.166], [-1.56, 2.682, -7.162], [-3.117, 5.381, -7.159], [-4.658, -2.693, -5.284], [-6.206, -0.002, -5.283], [-3.107, 0.003, -5.285], [-4.656, 2.689, -5.279], [-0.003, -0.002, -5.276], [-1.555, 2.685, -5.275], [-3.112, 5.38, -5.275], [-6.212, -3.588, -4.676], [-1.552, 4.483, -4.68], [-4.658, -0.899, -4.678], [-6.212, 1.791, -4.678], [-1.556, -0.896, -4.674], [-3.106, 1.792, -4.671], [-4.661, 4.482, -4.673], [-6.212, -3.586, -2.781], [-1.553, 4.483, -2.781], [-4.659, -0.897, -2.781], [-6.212, 1.793, -2.781], [-1.553, -0.897, -2.781], [-3.106, 1.793, -2.781], [-4.659, 4.483, -2.781], [-4.659, -2.69, -2.193], [-6.212, 0.0, -2.193], [-3.106, 0.0, -2.193], [-4.659, 2.69, -2.193], [0.0, 0.0, -2.193], [-1.553, 2.69, -2.193], [-3.106, 5.38, -2.193], [-4.659, -2.69, -0.294], [-6.212, 0.0, -0.294], [-3.106, 0.0, -0.294], [-4.659, 2.69, -0.294], [0.0, 0.0, -0.294], [-1.553, 2.69, -0.294], [-3.106, 5.38, -0.294], [-6.212, -3.586, 0.294], [-1.553, 4.483, 0.294], [-4.659, -0.897, 0.294], [-6.212, 1.793, 0.294], [-1.553, -0.897, 0.294], [-3.106, 1.793, 0.294], [-4.659, 4.483, 0.294], [-6.212, -3.586, 2.193], [-1.553, 4.483, 2.193], [-4.659, -0.897, 2.193], [-6.212, 1.793, 2.193], [-1.553, -0.897, 2.193], [-3.106, 1.793, 2.193], [-4.659, 4.483, 2.193], [-4.659, -2.69, 2.781], [-6.212, 0.0, 2.781], [-3.106, 0.0, 2.781], [-4.659, 2.69, 2.781], [0.0, 0.0, 2.781], [-1.553, 2.69, 2.781], [-3.106, 5.38, 2.781], [-4.658, -2.687, 4.692], [-6.213, 0.002, 4.689], [-3.106, 0.002, 4.688], [-4.658, 2.688, 4.69], [-0.001, -0.002, 4.69], [-1.556, 2.69, 4.687], [-3.106, 5.383, 4.692], [-6.216, -3.586, 5.255], [-1.553, 4.482, 5.26], [-4.658, -0.89, 5.261], [-6.212, 1.795, 5.262], [-1.557, -0.893, 5.266], [-3.106, 1.792, 5.268], [-4.657, 4.48, 5.258], [-6.216, -3.584, 7.162], [-1.552, 4.48, 7.172], [-4.655, 4.476, 7.171], [-4.656, -0.885, 7.178], [-6.214, 1.798, 7.181], [-1.56, -0.889, 7.192], [-3.104, 1.791, 7.191], [-4.66, -2.688, 7.707], [-3.103, 5.377, 7.727], [-6.212, -5.368, 7.733], [-6.218, 0.004, 7.739], [-4.656, 2.686, 7.744], [-1.548, 2.69, 7.747], [-3.113, 0.006, 7.764], [-4.655, -2.686, 9.607], [-3.11, 5.383, 9.647], [-0.008, 0.013, 9.675], [-6.221, 0.01, 9.661], [-1.538, 2.684, 9.677], [-4.653, 2.687, 9.691], [-3.115, 0.002, 9.754], [-4.671, 4.493, 10.207], [-1.541, -0.911, 10.234], [-4.705, -0.927, 10.243], [-6.225, 1.808, 10.261], [-6.18, -3.57, 10.265], [-1.555, 4.494, 10.284], [-3.092, 1.817, 10.312], [-5.817, -2.076, 12.659], [-6.444, 0.59, 12.712], [-4.8, 5.05, 12.802], [-1.709, 1.508, 12.824], [-2.781, 6.844, 12.843], [-4.276, 2.375, 12.816], [-3.766, -0.267, 12.915], [-6.898, 3.261, 12.93], [-2.239, 4.152, 13.048], [-4.568, -2.548, 15.165], [-1.465, 6.411, 15.192], [-3.012, 1.929, 15.239], [-0.437, 1.067, 15.165], [-2.49, -0.786, 15.165], [-5.113, 0.172, 15.155], [-5.583, 2.789, 15.167], [-3.563, 4.646, 15.215], [-0.901, 3.694, 15.206], [-4.086, 1.03, 17.494], [-5.626, -3.446, 17.483], [-2.527, 5.523, 17.493], [-3.509, -1.66, 17.488], [-6.61, 1.927, 17.491], [-1.942, 2.831, 17.499], [-6.12, -0.756, 17.516], [-1.463, 0.138, 17.498], [-4.572, 3.724, 17.511], [-5.879, -2.124, 19.81], [-2.775, 6.844, 19.808], [-4.326, 2.357, 19.802], [-1.696, 1.504, 19.804], [-4.806, 5.093, 19.808], [-6.359, 0.611, 19.815], [-3.791, -0.308, 19.81], [-6.896, 3.278, 19.806], [-2.237, 4.176, 19.81], [-2.501, -0.794, 22.112], [-5.592, 2.801, 22.121], [-0.943, 3.692, 22.126], [-3.016, 1.931, 22.111], [-4.567, -2.552, 22.122], [-1.461, 6.415, 22.126], [-5.087, 0.169, 22.127], [-0.42, 1.066, 22.107], [-3.541, 4.642, 22.122], [-4.067, 1.049, 24.45], [-5.625, -3.44, 24.451], [-2.532, 5.519, 24.404], [-3.515, -1.667, 24.454], [-6.587, 1.927, 24.442], [-1.951, 2.782, 24.438], [-6.114, -0.76, 24.424], [-1.461, 0.142, 24.37], [-4.567, 3.724, 24.454]]}, "structure_relaxed_in_r2scan": {"lattice_angstrom": [[-1.553, 8.069, 0.0], [-6.212, -5.38, 0.0], [1.941, 3.524, 41.484]], "species": ["Ge", "Ge", "Ge", "Ge", "Ge", "Ge", "Nb", "Nb", "Nb", "Nb", "Nb", "Nb", "Ge", "Ge", "Ge", "Ge", "N", "N", "N", "N", "N", "N", "N", "Al", "Al", "Al", "Al", "Al", "Al", "Al", "N", "N", "N", "N", "N", "N", "N", "Al", "Al", "Al", "Al", "Al", "Al", "Al", "N", "N", "N", "N", "N", "N", "N", "Al", "Al", "Al", "Al", "Al", "Al", "Al", "N", "N", "N", "N", "N", "N", "N", "Al", "Al", "Al", "Al", "Al", "Al", "Al", "N", "N", "N", "N", "N", "N", "N", "Al", "Al", "Al", "Al", "Al", "Al", "Al", "N", "N", "N", "N", "N", "N", "N", "Al", "Al", "Al", "Al", "Al", "Al", "Al", "N", "N", "N", "N", "N", "N", "N", "Al", "Al", "Al", "Al", "Al", "Al", "Al", "N", "N", "N", "N", "N", "N", "N", "Al", "Al", "Al", "Al", "Al", "Al", "Al", "N", "N", "N", "N", "N", "N", "N", "Al", "Al", "Al", "Al", "Al", "Al", "Al", "Ge", "Ge", "Ge", "Ge", "Ge", "Ge", "Nb", "Nb", "Nb", "Nb", "Nb", "Nb", "Ge", "Ge", "Ge", "Ge", "Ge", "Ge", "Ge", "Ge", "Ge", "Ge", "Ge", "Ge", "Nb", "Nb", "Nb", "Ge", "Ge", "Ge", "Ge", "Ge", "Ge", "Nb", "Nb", "Nb", "Ge", "Ge", "Ge", "Nb", "Nb", "Nb", "Ge", "Ge", "Ge", "Ge", "Ge", "Ge", "Ge", "Ge", "Ge", "Nb", "Nb", "Nb"], "cartesian_positions_angstrom": [[-4.664, 3.46, -14.828], [-2.208, 2.43, -14.738], [-1.651, -0.229, -14.611], [-6.726, 1.549, -14.583], [-6.238, -1.126, -14.544], [-3.676, -1.966, -14.532], [-2.65, 5.178, -14.732], [-5.755, -3.777, -14.728], [-4.222, 0.655, -14.786], [-5.127, 2.516, -12.507], [-1.239, 3.015, -12.477], [-1.701, 7.837, -12.424], [-2.8, 0.697, -12.295], [-4.902, -3.203, -12.118], [-6.316, 0.067, -12.0], [-2.712, 5.346, -12.076], [-4.696, 2.677, -10.332], [-3.1, 0.032, -10.308], [-1.537, 2.733, -10.245], [-0.035, -0.024, -10.223], [-4.655, -2.713, -10.213], [-3.103, 5.356, -10.18], [-6.183, 0.003, -10.056], [-3.111, 1.835, -9.721], [-4.614, -0.899, -9.673], [-4.665, 4.435, -9.684], [-6.258, -3.603, -9.665], [-1.579, -0.884, -9.671], [-6.226, 1.824, -9.634], [-1.534, 4.458, -9.584], [-3.11, 1.8, -7.79], [-4.654, 4.473, -7.774], [-4.634, -0.907, -7.763], [-6.216, -3.587, -7.756], [-1.564, -0.898, -7.762], [-6.21, 1.809, -7.735], [-1.556, 4.486, -7.707], [-4.655, -2.698, -7.179], [-6.195, 0.002, -7.18], [-3.104, 0.01, -7.174], [-0.007, 0.0, -7.17], [-4.653, 2.691, -7.166], [-1.558, 2.684, -7.166], [-3.116, 5.383, -7.162], [-4.657, -2.692, -5.273], [-6.205, -0.001, -5.272], [-3.106, 0.006, -5.271], [-4.654, 2.692, -5.266], [-0.003, -0.002, -5.267], [-1.554, 2.686, -5.266], [-3.11, 5.383, -5.264], [-6.211, -3.588, -4.683], [-1.551, 4.484, -4.689], [-4.656, -0.898, -4.685], [-6.211, 1.792, -4.686], [-1.555, -0.894, -4.68], [-3.105, 1.794, -4.677], [-4.66, 4.483, -4.679], [-6.212, -3.586, -2.781], [-1.553, 4.483, -2.781], [-4.659, -0.897, -2.781], [-6.212, 1.793, -2.781], [-1.553, -0.897, -2.781], [-3.106, 1.793, -2.781], [-4.659, 4.483, -2.781], [-4.659, -2.69, -2.193], [-6.212, 0.0, -2.193], [-3.106, 0.0, -2.193], [-4.659, 2.69, -2.193], [0.0, 0.0, -2.193], [-1.553, 2.69, -2.193], [-3.106, 5.38, -2.193], [-4.659, -2.69, -0.294], [-6.212, 0.0, -0.294], [-3.106, 0.0, -0.294], [-4.659, 2.69, -0.294], [0.0, 0.0, -0.294], [-1.553, 2.69, -0.294], [-3.106, 5.38, -0.294], [-6.212, -3.586, 0.294], [-1.553, 4.483, 0.294], [-4.659, -0.897, 0.294], [-6.212, 1.793, 0.294], [-1.553, -0.897, 0.294], [-3.106, 1.793, 0.294], [-4.659, 4.483, 0.294], [-6.212, -3.586, 2.193], [-1.553, 4.483, 2.193], [-4.659, -0.897, 2.193], [-6.212, 1.793, 2.193], [-1.553, -0.897, 2.193], [-3.106, 1.793, 2.193], [-4.659, 4.483, 2.193], [-4.659, -2.69, 2.781], [-6.212, 0.0, 2.781], [-3.106, 0.0, 2.781], [-4.659, 2.69, 2.781], [0.0, 0.0, 2.781], [-1.553, 2.69, 2.781], [-3.106, 5.38, 2.781], [-4.655, -2.696, 4.685], [-6.21, -0.004, 4.682], [-3.099, -0.004, 4.681], [-4.656, 2.679, 4.682], [0.001, -0.01, 4.684], [-1.557, 2.683, 4.679], [-3.103, 5.377, 4.683], [-6.216, -3.594, 5.259], [-1.55, 4.474, 5.266], [-4.652, -0.895, 5.262], [-6.209, 1.788, 5.274], [-1.553, -0.901, 5.279], [-3.105, 1.784, 5.279], [-4.65, 4.469, 5.263], [-6.217, -3.598, 7.15], [-1.548, 4.465, 7.163], [-4.643, 4.458, 7.16], [-4.646, -0.893, 7.158], [-6.21, 1.786, 7.183], [-1.554, -0.904, 7.195], [-3.108, 1.775, 7.189], [-4.652, -2.699, 7.694], [-3.094, 5.359, 7.756], [-6.207, -5.378, 7.759], [-6.21, -0.019, 7.751], [-4.654, 2.674, 7.781], [-1.551, 2.675, 7.767], [-3.108, -0.01, 7.798], [-4.646, -2.701, 9.548], [-3.09, 5.354, 9.658], [0.008, 0.008, 9.679], [-6.206, -0.024, 9.64], [-1.551, 2.662, 9.664], [-4.66, 2.676, 9.714], [-3.103, -0.016, 9.754], [-4.682, 4.504, 10.215], [-1.523, -0.93, 10.256], [-4.689, -0.966, 10.275], [-6.225, 1.756, 10.259], [-6.167, -3.552, 10.251], [-1.528, 4.455, 10.329], [-3.09, 1.801, 10.354], [-5.901, -2.06, 12.485], [-6.456, 0.74, 12.696], [-4.835, 5.103, 12.684], [-1.791, 1.561, 12.889], [-2.774, 6.87, 12.797], [-4.231, 2.429, 12.9], [-3.832, -0.239, 13.055], [-6.928, 3.352, 13.08], [-2.198, 4.227, 13.183], [-4.605, -2.51, 15.053], [-1.484, 6.477, 15.184], [-3.028, 1.99, 15.315], [-0.481, 1.131, 15.231], [-2.502, -0.734, 15.198], [-5.156, 0.23, 15.222], [-5.582, 2.827, 15.237], [-3.596, 4.704, 15.271], [-0.918, 3.751, 15.307], [-4.105, 1.066, 17.548], [-5.633, -3.394, 17.512], [-2.539, 5.573, 17.528], [-3.55, -1.608, 17.497], [-6.643, 1.988, 17.534], [-1.966, 2.886, 17.564], [-6.138, -0.7, 17.603], [-1.492, 0.186, 17.559], [-4.587, 3.772, 17.581], [-5.897, -2.08, 19.865], [-2.796, 6.892, 19.857], [-4.346, 2.405, 19.855], [-1.723, 1.549, 19.856], [-4.836, 5.144, 19.848], [-6.389, 0.661, 19.872], [-3.814, -0.267, 19.868], [-6.92, 3.329, 19.87], [-2.262, 4.225, 19.858], [-2.534, -0.745, 22.178], [-5.624, 2.855, 22.178], [-0.981, 3.744, 22.178], [-3.04, 1.973, 22.168], [-4.587, -2.498, 22.171], [-1.485, 6.466, 22.187], [-5.095, 0.215, 22.18], [-0.436, 1.117, 22.172], [-3.556, 4.687, 22.175], [-4.093, 1.104, 24.508], [-5.661, -3.378, 24.512], [-2.557, 5.558, 24.466], [-3.528, -1.63, 24.51], [-6.609, 1.97, 24.483], [-1.966, 2.828, 24.5], [-6.133, -0.726, 24.453], [-1.479, 0.191, 24.423], [-4.588, 3.773, 24.512]]}}, {"contact_face": "(0001)", "contact_strains_percent": [-4.7, -4.7], "area_angstrom2": 58.5, "formula": "Al63Ge34N63Nb18", "electron_barrier_eV": 2.59, "hole_barrier_eV": 3.01, "interface_energy_J_per_m2": 2.48, "rough_electron_barrier_at_the_opposite_face_eV": 2.38, "k_mesh": [4, 4, 1], "largest_force_eV_per_angstrom": 0.113, "relaxation_settled": true, "thickest_mixed_layer_angstrom": 0.0, "contact_atoms": 52, "contact_atoms_over_3.6_angstrom_from_the_semiconductors": 36, "structure_from_the_learned_potential": {"lattice_angstrom": [[-1.553, -8.069, 0.0], [6.212, -5.38, 0.0], [0.548, -0.841, 36.829]], "species": ["Ge", "Ge", "Ge", "Ge", "Nb", "Nb", "Ge", "Nb", "Ge", "Nb", "Nb", "Nb", "Ge", "Ge", "Ge", "Ge", "N", "N", "N", "N", "N", "N", "N", "Al", "Al", "Al", "Al", "Al", "Al", "Al", "N", "N", "N", "N", "N", "N", "N", "Al", "Al", "Al", "Al", "Al", "Al", "Al", "N", "N", "N", "N", "N", "N", "N", "Al", "Al", "Al", "Al", "Al", "Al", "Al", "N", "N", "N", "N", "N", "N", "N", "Al", "Al", "Al", "Al", "Al", "Al", "Al", "N", "N", "N", "N", "N", "N", "N", "Al", "Al", "Al", "Al", "Al", "Al", "Al", "N", "N", "N", "N", "N", "N", "N", "Al", "Al", "Al", "Al", "Al", "Al", "Al", "N", "N", "N", "N", "N", "N", "N", "Al", "Al", "Al", "Al", "Al", "Al", "Al", "N", "N", "N", "N", "N", "N", "N", "Al", "Al", "Al", "Al", "Al", "Al", "Al", "N", "N", "N", "N", "N", "N", "N", "Al", "Al", "Al", "Al", "Al", "Al", "Al", "Ge", "Ge", "Ge", "Ge", "Ge", "Ge", "Nb", "Nb", "Nb", "Nb", "Nb", "Nb", "Ge", "Ge", "Ge", "Ge", "Ge", "Ge", "Nb", "Nb", "Nb", "Ge", "Ge", "Ge", "Ge", "Ge", "Ge", "Ge", "Ge", "Ge", "Nb", "Nb", "Nb", "Ge", "Ge", "Ge"], "cartesian_positions_angstrom": [[-0.108, -3.363, -14.768], [1.918, -5.178, -14.746], [3.547, -9.574, -14.728], [0.466, -0.702, -14.736], [-0.66, -6.037, -14.721], [4.084, -6.933, -14.711], [4.575, -4.296, -14.66], [2.488, -2.473, -14.607], [1.389, -7.755, -14.604], [3.232, -5.181, -12.426], [3.212, -10.862, -12.413], [5.866, -5.277, -12.377], [2.036, -8.389, -12.236], [-0.178, -5.088, -12.218], [1.532, -2.989, -12.188], [4.681, -8.13, -12.152], [3.096, -5.389, -10.309], [0.0, -0.007, -10.301], [1.565, -8.09, -10.29], [-0.003, -5.376, -10.254], [3.118, -10.749, -10.256], [1.546, -2.693, -10.245], [4.66, -8.055, -10.18], [1.56, -6.289, -9.7], [-0.004, -8.957, -9.693], [3.124, -3.596, -9.682], [4.652, -11.664, -9.671], [4.647, -6.255, -9.655], [3.108, -8.985, -9.616], [0.001, -3.586, -9.61], [1.551, -6.282, -7.808], [0.0, -8.965, -7.804], [3.106, -3.59, -7.795], [4.663, -11.66, -7.789], [4.657, -6.267, -7.779], [0.003, -3.588, -7.752], [3.104, -8.968, -7.752], [3.098, -5.38, -7.172], [-1.55, -8.07, -7.168], [1.547, -8.068, -7.166], [1.561, -2.686, -7.166], [3.107, -10.768, -7.165], [0.003, -5.388, -7.164], [4.657, -8.063, -7.154], [3.106, -10.764, -5.28], [1.549, -8.069, -5.281], [0.002, -5.383, -5.28], [4.659, -8.068, -5.274], [3.102, -5.38, -5.285], [1.557, -2.688, -5.282], [0.001, -0.002, -5.282], [3.106, -3.588, -4.671], [-0.001, -8.966, -4.67], [4.66, -11.658, -4.672], [3.104, -8.968, -4.674], [1.553, -6.277, -4.67], [0.002, -3.587, -4.674], [4.657, -6.274, -4.672], [3.106, -3.586, -2.781], [0.0, -8.966, -2.781], [4.659, -11.656, -2.781], [3.106, -8.966, -2.781], [1.553, -6.276, -2.781], [0.0, -3.586, -2.781], [4.659, -6.276, -2.781], [3.106, -10.759, -2.193], [1.553, -8.069, -2.193], [0.0, -5.38, -2.193], [4.659, -8.069, -2.193], [3.106, -5.38, -2.193], [1.553, -2.69, -2.193], [0.0, 0.0, -2.193], [3.106, -10.759, -0.294], [1.553, -8.069, -0.294], [0.0, -5.38, -0.294], [4.659, -8.069, -0.294], [3.106, -5.38, -0.294], [1.553, -2.69, -0.294], [0.0, 0.0, -0.294], [3.106, -3.586, 0.294], [0.0, -8.966, 0.294], [4.659, -11.656, 0.294], [3.106, -8.966, 0.294], [1.553, -6.276, 0.294], [0.0, -3.586, 0.294], [4.659, -6.276, 0.294], [3.106, -3.586, 2.193], [0.0, -8.966, 2.193], [4.659, -11.656, 2.193], [3.106, -8.966, 2.193], [1.553, -6.276, 2.193], [0.0, -3.586, 2.193], [4.659, -6.276, 2.193], [3.106, -10.759, 2.781], [1.553, -8.069, 2.781], [0.0, -5.38, 2.781], [4.659, -8.069, 2.781], [3.106, -5.38, 2.781], [1.553, -2.69, 2.781], [0.0, 0.0, 2.781], [3.107, -10.761, 4.689], [1.552, -8.071, 4.689], [-0.003, -5.382, 4.692], [4.658, -8.07, 4.693], [3.106, -5.378, 4.689], [1.555, -2.687, 4.69], [0.001, 0.001, 4.691], [3.107, -3.585, 5.263], [-0.0, -8.964, 5.266], [4.655, -11.658, 5.267], [3.102, -8.969, 5.262], [1.554, -6.278, 5.258], [0.003, -3.587, 5.256], [4.659, -6.274, 5.259], [1.556, -6.276, 7.168], [4.663, -6.273, 7.174], [0.009, -3.588, 7.169], [3.1, -8.97, 7.177], [3.108, -3.583, 7.176], [-0.003, -8.96, 7.19], [4.65, -11.661, 7.193], [4.66, -8.073, 7.712], [0.003, -5.384, 7.723], [3.106, -5.377, 7.734], [1.56, -2.687, 7.735], [6.208, -5.383, 7.749], [1.554, -8.06, 7.747], [3.097, -10.757, 7.758], [4.672, -8.08, 9.615], [-0.01, -5.381, 9.644], [3.114, -5.382, 9.652], [1.553, -8.05, 9.676], [1.556, -2.681, 9.675], [3.09, -10.758, 9.707], [6.202, -5.385, 9.735], [0.002, -3.594, 10.194], [4.656, -11.638, 10.245], [4.636, -6.317, 10.237], [3.12, -8.929, 10.259], [0.016, -8.959, 10.271], [3.085, -3.604, 10.297], [1.546, -6.252, 10.29], [3.581, -6.947, 12.656], [0.947, -7.729, 12.716], [-0.576, -3.348, 12.794], [2.014, -2.407, 12.786], [5.073, -11.358, 12.852], [4.025, -4.207, 12.843], [-0.071, -0.597, 12.885], [1.493, -5.084, 12.992], [3.01, -9.609, 13.017], [4.577, -7.792, 15.159], [-0.09, -6.894, 15.191], [3.024, -3.303, 15.23], [0.958, -1.544, 15.144], [5.09, -5.08, 15.164], [0.432, -4.164, 15.189], [1.966, -8.641, 15.19], [2.528, -6.039, 15.186], [4.062, -10.521, 15.213], [-0.86, -4.65, 17.513], [0.687, -9.133, 17.499], [3.8, -5.549, 17.517], [3.26, -8.228, 17.479], [-1.404, -7.328, 17.492], [1.698, -3.734, 17.49], [2.79, -10.946, 17.514], [-0.32, -1.975, 17.481], [1.237, -6.465, 17.477], [1.994, -2.43, 19.82], [3.517, -6.914, 19.83], [-1.146, -6.005, 19.819], [3.025, -9.579, 19.805], [-0.082, -0.612, 19.803], [1.489, -5.102, 19.762], [-0.557, -3.282, 19.804], [0.976, -7.781, 19.799], [4.085, -4.181, 19.855]]}, "structure_relaxed_in_r2scan": {"lattice_angstrom": [[-1.553, -8.069, 0.0], [6.212, -5.38, 0.0], [0.511, -0.732, 36.88]], "species": ["Ge", "Ge", "Ge", "Ge", "Nb", "Nb", "Ge", "Nb", "Ge", "Nb", "Nb", "Nb", "Ge", "Ge", "Ge", "Ge", "N", "N", "N", "N", "N", "N", "N", "Al", "Al", "Al", "Al", "Al", "Al", "Al", "N", "N", "N", "N", "N", "N", "N", "Al", "Al", "Al", "Al", "Al", "Al", "Al", "N", "N", "N", "N", "N", "N", "N", "Al", "Al", "Al", "Al", "Al", "Al", "Al", "N", "N", "N", "N", "N", "N", "N", "Al", "Al", "Al", "Al", "Al", "Al", "Al", "N", "N", "N", "N", "N", "N", "N", "Al", "Al", "Al", "Al", "Al", "Al", "Al", "N", "N", "N", "N", "N", "N", "N", "Al", "Al", "Al", "Al", "Al", "Al", "Al", "N", "N", "N", "N", "N", "N", "N", "Al", "Al", "Al", "Al", "Al", "Al", "Al", "N", "N", "N", "N", "N", "N", "N", "Al", "Al", "Al", "Al", "Al", "Al", "Al", "N", "N", "N", "N", "N", "N", "N", "Al", "Al", "Al", "Al", "Al", "Al", "Al", "Ge", "Ge", "Ge", "Ge", "Ge", "Ge", "Nb", "Nb", "Nb", "Nb", "Nb", "Nb", "Ge", "Ge", "Ge", "Ge", "Ge", "Ge", "Nb", "Nb", "Nb", "Ge", "Ge", "Ge", "Ge", "Ge", "Ge", "Ge", "Ge", "Ge", "Nb", "Nb", "Nb", "Ge", "Ge", "Ge"], "cartesian_positions_angstrom": [[-0.162, -3.751, -14.751], [1.854, -5.572, -14.695], [3.445, -9.934, -14.719], [0.365, -1.077, -14.688], [-0.722, -6.408, -14.679], [3.989, -7.328, -14.549], [4.517, -4.66, -14.638], [2.426, -2.881, -14.682], [1.296, -8.303, -14.665], [3.14, -5.212, -12.366], [3.142, -11.09, -12.405], [5.935, -5.39, -12.38], [1.589, -7.55, -12.24], [0.044, -5.267, -12.17], [1.396, -2.967, -12.168], [4.915, -7.906, -12.12], [3.09, -5.374, -10.22], [0.02, -0.002, -10.255], [1.564, -8.042, -10.248], [-0.008, -5.386, -10.173], [3.106, -10.747, -10.306], [1.544, -2.698, -10.202], [4.666, -8.074, -10.18], [1.563, -6.262, -9.625], [0.009, -8.955, -9.691], [3.116, -3.584, -9.68], [4.644, -11.664, -9.678], [4.661, -6.254, -9.684], [3.099, -8.971, -9.692], [-0.004, -3.594, -9.602], [1.552, -6.271, -7.736], [0.006, -8.961, -7.779], [3.11, -3.577, -7.77], [4.649, -11.65, -7.769], [4.658, -6.271, -7.769], [-0.0, -3.583, -7.728], [3.104, -8.965, -7.778], [3.112, -5.37, -7.172], [-1.552, -8.066, -7.184], [1.554, -8.069, -7.173], [1.561, -2.68, -7.169], [3.104, -10.754, -7.171], [-0.008, -5.384, -7.16], [4.65, -8.059, -7.172], [3.105, -10.753, -5.271], [1.554, -8.069, -5.273], [-0.003, -5.38, -5.264], [4.654, -8.065, -5.273], [3.107, -5.374, -5.269], [1.552, -2.685, -5.271], [0.003, 0.001, -5.28], [3.105, -3.581, -4.68], [0.0, -8.962, -4.68], [4.656, -11.656, -4.68], [3.105, -8.962, -4.678], [1.554, -6.274, -4.683], [-0.002, -3.583, -4.683], [4.66, -6.272, -4.682], [3.106, -3.586, -2.781], [0.0, -8.966, -2.781], [4.659, -11.656, -2.781], [3.106, -8.966, -2.781], [1.553, -6.276, -2.781], [0.0, -3.586, -2.781], [4.659, -6.276, -2.781], [3.106, -10.759, -2.193], [1.553, -8.069, -2.193], [0.0, -5.38, -2.193], [4.659, -8.069, -2.193], [3.106, -5.38, -2.193], [1.553, -2.69, -2.193], [0.0, 0.0, -2.193], [3.106, -10.759, -0.294], [1.553, -8.069, -0.294], [0.0, -5.38, -0.294], [4.659, -8.069, -0.294], [3.106, -5.38, -0.294], [1.553, -2.69, -0.294], [0.0, 0.0, -0.294], [3.106, -3.586, 0.294], [0.0, -8.966, 0.294], [4.659, -11.656, 0.294], [3.106, -8.966, 0.294], [1.553, -6.276, 0.294], [0.0, -3.586, 0.294], [4.659, -6.276, 0.294], [3.106, -3.586, 2.193], [0.0, -8.966, 2.193], [4.659, -11.656, 2.193], [3.106, -8.966, 2.193], [1.553, -6.276, 2.193], [0.0, -3.586, 2.193], [4.659, -6.276, 2.193], [3.106, -10.759, 2.781], [1.553, -8.069, 2.781], [0.0, -5.38, 2.781], [4.659, -8.069, 2.781], [3.106, -5.38, 2.781], [1.553, -2.69, 2.781], [0.0, 0.0, 2.781], [3.108, -10.759, 4.678], [1.553, -8.067, 4.679], [-0.0, -5.379, 4.682], [4.66, -8.067, 4.683], [3.105, -5.371, 4.677], [1.558, -2.684, 4.679], [0.004, 0.007, 4.68], [3.109, -3.58, 5.28], [0.001, -8.962, 5.276], [4.657, -11.651, 5.28], [3.102, -8.969, 5.268], [1.557, -6.274, 5.27], [0.01, -3.585, 5.266], [4.66, -6.266, 5.26], [1.562, -6.272, 7.166], [4.662, -6.261, 7.148], [0.02, -3.583, 7.16], [3.098, -8.972, 7.163], [3.111, -3.574, 7.185], [-0.001, -8.959, 7.181], [4.654, -11.646, 7.19], [4.66, -8.063, 7.701], [0.012, -5.377, 7.757], [3.114, -5.373, 7.767], [1.561, -2.68, 7.78], [6.206, -5.378, 7.766], [1.556, -8.06, 7.768], [3.102, -10.749, 7.8], [4.666, -8.063, 9.552], [0.014, -5.377, 9.653], [3.125, -5.372, 9.659], [1.555, -8.064, 9.665], [1.56, -2.678, 9.707], [3.1, -10.748, 9.751], [6.205, -5.377, 9.683], [-0.033, -3.572, 10.206], [4.685, -11.652, 10.27], [4.656, -6.324, 10.282], [3.148, -8.895, 10.281], [0.001, -8.942, 10.288], [3.093, -3.61, 10.333], [1.576, -6.273, 10.321], [3.381, -7.221, 12.475], [0.761, -8.08, 12.793], [-0.596, -3.625, 12.648], [1.946, -2.767, 12.94], [5.021, -11.636, 12.812], [3.924, -4.513, 12.902], [-0.235, -0.942, 13.078], [1.411, -5.435, 13.178], [2.931, -9.874, 13.079], [4.478, -8.085, 15.053], [-0.197, -7.193, 15.244], [2.929, -3.616, 15.348], [0.876, -1.857, 15.238], [4.982, -5.353, 15.245], [0.309, -4.47, 15.29], [1.855, -8.951, 15.235], [2.441, -6.343, 15.305], [3.966, -10.83, 15.238], [-0.957, -4.956, 17.62], [0.598, -9.436, 17.581], [3.691, -5.848, 17.615], [3.185, -8.522, 17.502], [-1.495, -7.636, 17.548], [1.59, -4.037, 17.576], [2.693, -11.242, 17.577], [-0.448, -2.273, 17.507], [1.127, -6.764, 17.551], [1.869, -2.721, 19.886], [3.422, -7.232, 19.942], [-1.251, -6.299, 19.907], [2.913, -9.874, 19.822], [-0.189, -0.909, 19.842], [1.381, -5.408, 19.832], [-0.677, -3.561, 19.915], [0.874, -8.07, 19.884], [3.997, -4.484, 19.894]]}}], "notes_on_the_results": {"notes": ["the search could add or remove atoms at the chemical potentials given, as if from a reservoir, and the interface energy includes what that gained; had the two crystals been their only source, with pure elements left over, the same cells would give 2.56 J/m², or less if those elements reacted in turn"]}, "run_times": ["structure search with the learned potential PET-MAD, 3 runs (178 to 255 atoms): 793 to 1,196 s each on 16 vCPUs (Intel Xeon).", "r²SCAN relaxation in our DFT code, 2 runs (178 to 196 atoms): 319 to 356 s each on 16 vCPUs (Intel Xeon).", "r²SCAN single point in our DFT code (196 atoms): 1,756 s on 16 vCPUs (Intel Xeon).", "r²SCAN single point in our DFT code (178 atoms): 246 s on 16 vCPUs (Intel Xeon)."]}